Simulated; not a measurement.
{"formula": "Tl4Pm3YS8", "space_group": "R-3m", "property": "refractive index and optical absorption", "method": {"name": "r²SCAN+rVV10 by independent particles, moved to HSE06's gap, without excitons, local fields, phonons or spin–orbit coupling", "program": "our DFT code", "known_error": "We have no test with 4f electrons held in the core, and in our tests on 54 other crystals with direct gaps over 1.2 eV, it missed the refractive index measured below the gap by 3% on average."}, "notes": ["If p, d or f levels of Tl form a band edge, spin–orbit coupling mixes them, which can brighten a weak or forbidden transition, though not one that parity forbids, and can shrink the spread between polarisations. The 4f electrons of Pm are held in the core, so every transition from or to them is missing, and the real crystal can absorb light below these onsets.", "The onsets share the error of HSE06's gap. In our tests on six semiconductors with 4f electrons in the core, HSE06's gap was narrower than the measured one, mostly an edge of absorption, by 0.35 eV on average and by up to 0.6.", "Coordinates of k are in the reciprocal axes of the conventional cell.", "The remaining notes are on the crystal's structure and ground state.", "Pm is calculated as trivalent, with its 4f electrons held in the core, so their moment and levels are left out. Its PAW file is pslibrary's, regenerated with an added f projector that was set by agreement with VASP.", "The gap in r²SCAN+rVV10 is typically 20 to 30% too narrow, by our tests.", "The ground state's values with spin–orbit coupling are our DFT code's without it, plus the changes that VASP finds in r²SCAN, since our DFT code can't add it with our PAW files that hold 4f electrons in the core."], "values": {"refractive_index_at_long_wavelengths": 2.58, "electronic_permittivity": 6.65, "refractive_index_at_589_nm": 2.76, "refractive_index_at_589_nm_by_polarisation": {"across c": 2.74, "along c": 2.81}, "birefringence_at_long_wavelengths": 0.05, "birefringence_at_589_nm": 0.064, "abbe_number": null, "onset_of_direct_absorption_at_1_per_μm_eV": 3.05, "onset_above_band_gap_eV": 0.92, "onset_of_direct_absorption_at_10_per_μm_eV": 3.78, "direct_absorption_at_589_nm_per_μm": 0, "efficiency_of_an_ideal_solar_cell_0.5_μm_thick_by_direct_absorption_percent": 3.0}, "structure": {"cell": {"a": 8.165, "c": 22.326}, "sites": [["Tl", "3a", 0, 0, 0], ["Tl", "9e", 0.5, 0, 0], ["Pm", "9d", 0.5, 0, 0.5], ["Y", "3b", 0, 0, 0.5], ["S", "6c", 0, 0, 0.2356], ["S", "18h", 0.1636, 0.8364, 0.5679]], "relaxed_in": "r²SCAN+rVV10", "starting_structure": "a calculated one from the Alexandria database"}, "ground_state": {"method": "r²SCAN+rVV10", "program": "our DFT code", "energy_above_hull_meV_per_atom": 2, "magnetic_order_without_4f_moments": "none"}, "notes_on_the_results": {"notes": ["Every transition is moved up by 0.43 eV, which makes the least direct gap 2.22 eV, as in HSE06. The band gap in HSE06 is 2.13 eV, and without phonons nothing is absorbed between the two. The calculated cell is nearly 4 copies of a smaller one, whose bands it folds together, so the least direct gap here may be an indirect gap of that smaller cell.", "The transition across r²SCAN+rVV10's least direct gap, at the zone-boundary point k = (0, 0, 1.5) in this cell's folded zone, is forbidden or nearly so: its Kane energy 2|p|²/m is under 0.01 eV. The first transition at that point whose mean Kane energy is 1 eV or more lies 0.76 eV higher.", "Direct absorption that is under 1 per μm, but can still matter in a thick piece, begins at the least direct gap of 2.22 eV.", "Some polarisation reaches 1 per μm at 3.00 eV, and at 3.21 eV all of them do, a spread of 0.21 eV. By axis, it is first reached at 3.21 eV across c and 3.00 eV along c.", "Up to 9 eV, the mean ε₂, smoothed by 0.1 eV, has peaks of 14 at 5.1 eV and 3.3 at 8.2 eV.", "The mean index rises by 0.1597 from 656 to 486 nm, for an Abbe number of 11.1, which doesn't count, since the crystal absorbs at or near those wavelengths.", "Sunlight (AM1.5G) offers 11.9 mA/cm² above the band gap of 2.13 eV, of which a film 500 nm thick on a mirror, with no reflection at its front, absorbs 1.8 by direct transitions. With only the radiative loss of a perfect absorber with that gap, a film's efficiency would be 3.0%."]}, "run_times": {"this_property": ["Our DFT code, HSE06 single point with band energies (16 atoms, 25 k-points, bands at 3 k-points): 2.4 min on 16 vCPUs (Intel Xeon).", "Our DFT code, r²SCAN+rVV10 single point with independent-particle optics (16 atoms, 50 k-points, 170 bands, k·p interpolation between the k-points): 2.4 min on 4 vCPUs (Intel Xeon).", "Our DFT code, r²SCAN+rVV10 single point with independent-particle optics (16 atoms, 50 k-points, 1 k-point for the optics, 49 empty bands): 58 s on 4 vCPUs (Intel Xeon).", "Together these used 51 vCPU-minutes."]}}